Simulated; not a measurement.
{"formula": "Li2Sr2UTe5", "space_group": "C2/m", "property": "magnetic ordering temperature, exchange couplings and magnons", "method": {"name": "r²SCAN+rVV10 fit to collinear orders' energies, with a classical Monte Carlo", "program": "The DFT code and UppASD 6.0.2", "known_error": "Our tests had too few crystals with such spins to give its error."}, "notes": ["The couplings are from the energies of collinear orders, with the relaxed crystal held. 14 runs were made, in cells of up to 40 atoms. The k-meshes have 16 to 40 points.", "The Curie–Weiss temperature is much rougher than an ordering temperature, and can have the wrong sign where couplings compete.", "With the same couplings, quantum spins S would have mean-field and Curie–Weiss temperatures (S + 1)/S times as large as these classical ones.", "The remaining notes are on the crystal's structure and ground state.", "A partly filled 5f shell has several states in r²SCAN, and a calculation can end in one that is up to 0.1 eV per atom above the lowest, with another gap and another ranking of the magnetic orders.", "The ground state's moments on uranium are the spins alone, without the orbital moments that spin–orbit coupling brings. The real moments on uranium, and their order, may be quite different, or they may vanish.", "The ground state's two gaps alone don't show whether spin–orbit coupling has inverted the bands.", "With spin–orbit coupling a gap in r²SCAN+rVV10 is usually too narrow, unless the bands are inverted, so it needn't be nearer the real one than the gap without.", "r²SCAN+rVV10 can choose the wrong magnetic order, or give one to a crystal that really has none."], "caution": "Some of these results are doubtful; see the notes after them.", "values": {"neel_temperature_K": null}, "structure": {"cell": {"a": 14.839, "b": 4.48, "c": 10.984, "beta": 120.46}, "sites": [["Li", "4i", 0.4129, 0, 0.6633], ["Sr", "4i", 0.1648, 0, 0.7296], ["U", "2a", 0, 0, 0], ["Te", "2d", 0, 0.5, 0.5], ["Te", "4i", 0.1775, 0, 0.3008], ["Te", "4i", 0.3876, 0, 0.0696]], "relaxed_in": "r²SCAN+rVV10", "starting_structure": "a calculated one, made by putting other elements into a structure from the Materials Project or the Crystallography Open Database and relaxing it with the learned potential PET-OMat"}, "ground_state": {"method": "r²SCAN+rVV10", "program": "dft", "energy_above_hull_meV_per_atom": 39, "magnetic_order": "antiferromagnetic"}, "notes_on_the_results": {"notes": ["The fit is too poor for any of the figures below to be given as a value. Such a misfit comes from couplings of more than two spins, from orbitals that are filled differently in different orders, or from longer couplings than could be fitted.", "They are fitted to E = −Σ J e·e over pairs of unit vectors, so a positive J favours parallel spins. There are 4 couplings, out to 9.9 Å, which take in those of longer bonds. Of the couplings, 2 are too small to tell from none, and taken as none. The fit misses the energies by 0.78 meV per spin, where those energies span 12 meV per spin. The spins are U 2.0 μB, by the orders' net moments. Spin–orbit coupling is left out, and the functional describes the f moments of U badly, so what follows may be far from the truth.", "The chief couplings in meV, each with the first atom's number of such neighbours and how their spins lie: U–U +4.89 (2 at 4.48 Å, parallel), −1.04 (4 at 9.90 Å, opposed).", "All of one atom's couplings add up to: U +14.0 meV. In such a sum each counts as positive where it favours this order. In the model, parallel spins lie 4.2 meV per spin above this order, with the structure held.", "In the model this order is stable against every small turn, so no spiral, canting or other order lies lower.", "In a classical Monte Carlo (UppASD) it orders at 22 K, against 54 K in mean field. In one direction its order has next to no stiffness, since its layers or chains are hardly coupled or since couplings cancel, and a lone layer or chain of such spins never quite orders. So the Monte Carlo's figure is only an estimate: the temperature at which the order spreads across the finite sample that was simulated, or across one of its layers. Whether and where the real crystal orders would depend on its anisotropy and on quantum fluctuations, which are left out. The Curie–Weiss temperature is +22 K for these classical spins.", "Magnons, by UppASD's linear spin-wave theory without anisotropy: their band is 24 meV wide, and long waves travel at 6.1 km/s in the fastest direction. The long waves' speed in the slowest direction couldn't be settled. But the long waves depend too much on distant couplings for that to be given as a value.", "The remaining notes are on the crystal's structure and ground state.", "In r²SCAN+rVV10, a gap as narrow as this crystal's is often half the real one, or less."]}, "run_times": {"this_property": ["r²SCAN+rVV10 single point, 14 runs (spin-polarised): from 29 s (20 atoms, 36 k-points) to 2.4 min (40 atoms, 16 k-points) on 16 vCPUs (Intel Xeon), summing to 15 min.", "UppASD, classical Heisenberg Monte Carlo temperature scan with the model's ground state and spin waves (2 spins and 6 couplings per cell, supercells of some thousands of spins): 22 s on 16 vCPUs (AMD EPYC).", "Together these used 4.0 vCPU-hours."]}}